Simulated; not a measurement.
{"formula": "ZrCo2Ni", "space_group": "Cmcm", "property": "plasma frequency and Fermi velocity", "method": {"name": "r²SCAN", "program": "The DFT code and BoltzTraP2 26.3.1", "known_error": "In our tests on 28 metals, its plasma frequencies missed the measured ones by 13% in the median and were mostly too high, most of all in the magnets Fe and FeSn, at 1.7 and 2.6 times the measured."}, "notes": ["BoltzTraP2 interpolated the bands from 1143 irreducible k-points. The sums over the Fermi surface are at 300 K, without spin–orbit coupling. The plasma frequency is Drude's, unscreened. All electrons are taken to have one mean free path λ, which isn't calculated. Correlations that make electrons heavier are left out.", "These are the figures of the magnetic order that is given, and can change much with that order.", "The remaining notes are on the crystal's structure and ground state.", "r²SCAN puts the magnetic metals Cr, Fe and Co too low in energy beside many of their compounds, so one that has been made can seem unstable, most of all where that element is among its competing phases.", "r²SCAN can give a metal moments that are too large, or that the real one lacks, and can choose the wrong order."], "structure": {"cell": {"a": 5.04, "b": 9.632, "c": 4.381}, "sites": [["Zr", "4c", 0, 0.1867, 0.25], ["Co", "8g", 0.2541, 0.4308, 0.25], ["Ni", "4c", 0, 0.651, 0.25]], "relaxed_in": "r²SCAN", "starting_structure": "a calculated one from the Open Quantum Materials Database"}, "values": {"plasma_frequency_eV": 2.75, "rms_fermi_velocity_1e5_m_per_s": 2.34, "resistivity_times_mean_free_path_1e-16_ohm_m2": 17.5, "lowest_plasma_frequency_eV": 1.95, "highest_plasma_frequency_eV": 3.41, "resistivity_times_mean_free_path_along_best_axis_1e-16_ohm_m2": 11.9, "resistivity_times_mean_free_path_along_worst_axis_1e-16_ohm_m2": 36.7}, "ground_state": {"method": "r²SCAN", "program": "dft", "energy_above_hull_meV_per_atom": 90, "magnetic_order": "antiferromagnetic"}, "notes_on_the_results": {"notes": ["The plasma frequency is 3.41 eV along a, 2.71 along c and 1.95 along b, with a root mean square of 2.75. On their own k-mesh, these sums have 0.71 states per eV and atom at the Fermi level.", "The resistivity times λ is 11.9 × 10⁻¹⁶ Ω m² along a, 16.7 along c and 36.7 along b, with a harmonic mean of 17.5."]}, "run_times": {"this_property": ["r²SCAN single point with band energies, 11 runs (16 atoms, 432 k-points, spin-polarised): from 33 s (bands at 222 k-points) to 2.1 min (bands at 286 k-points) on 16 vCPUs, summing to 12 min.", "BoltzTraP2, band interpolation and Boltzmann transport, 4 runs (16 atoms, 20 bands): from 3 s (72 irreducible k-points) to 9 s (1,143 irreducible k-points) on 4 vCPUs (AMD EPYC), summing to 21 s.", "Together these used 3.3 vCPU-hours."]}}